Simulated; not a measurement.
{"formula": "Ba3BiN", "space_group": "P6_3/mmc", "property": "core-level binding energy in X-ray photoemission", "of": {"line": "Bi 4f7/2"}, "method": {"name": "HSE06 without the valence electrons' spin–orbit coupling, with a core electron taken out of one atom in a supercell of 60 atoms, and the valence electrons relaxed (ΔSCF)", "program": "dft", "known_error": "In our tests without moments, this calculation in HSE06 put 15 measured lines of elements past Ti too low by 0.4 to 2.8 eV, so only differences between one element's crystals should be set against measurements."}, "notes": ["The hole leaves the supercell charged. The DFT code adds 0.17 eV for its periodic images, with the electrons' permittivity of 9.3 to 10.0 that it gives in r²SCAN.", "Counted from the valence band's top, an energy tells as much of that top as of the atom's charge, and a spectrum that is counted from the Fermi level would lie higher.", "If the valence band's top is mainly of the p states of Bi, spin–orbit coupling would raise it, and the energy with it, by tenths of an eV.", "The energies are the calculation's own, with no measured line to set their scale. In the supercell, the DFT code's search for a lower state of the electrons was off. Satellites, vibrations and surfaces are left out.", "The remaining notes are on the crystal's structure and ground state.", "Without spin–orbit coupling, the gap in r²SCAN+rVV10 of a compound of Pb, Bi or Po can be far wider than the real one, as it is in PbTe and Bi₂Te₃.", "With spin–orbit coupling a gap in r²SCAN+rVV10 is usually too narrow, so it needn't be nearer the real one than the gap without."], "caution": "The crystal's structure or ground state is in some doubt; see the notes after the results.", "structure": {"cell": {"a": 7.616, "c": 6.668}, "sites": [["Ba", "6h", 0.8413, 0.6826, 0.25], ["Bi", "2c", "1/3", "2/3", 0.25], ["N", "2a", 0, 0, 0]], "relaxed_in": "r²SCAN+rVV10", "starting_structure": "a calculated one from the Materials Project"}, "values": {"binding_energy_from_the_valence_band_top_eV": 154.26, "counted_from": "the valence band's top"}, "ground_state": {"method": "r²SCAN+rVV10", "program": "dft", "energy_above_hull_meV_per_atom": 0, "magnetic_order": "none"}, "notes_on_the_results": {"notes": ["The same calculation in plain r²SCAN gives 155.71 eV. Part of that difference is the core's own, and alike in all of the element's crystals.", "The remaining notes are on the crystal's structure and ground state.", "Learned potentials relaxed some other structures of this formula and put them higher, and DFT didn't calculate them, so one may still be lower."]}, "run_times": {"this_property": ["HSE06 single point (10 atoms, 48 k-points): 16 s on 16 vCPUs (AMD EPYC).", "r²SCAN DFPT permittivity and Born charges with their ground state (10 atoms, 150 k-points, further k-points of its own for the field's response): 33 s on 16 vCPUs (AMD EPYC).", "pydefect, image-charge correction: 1 s on 4 vCPUs (Intel Xeon).", "HSE06 ΔSCF core-level binding energy from a ground state and a spin-polarised core-hole run (60 atoms, 2×2×2 k-mesh): 49 min on 32 vCPUs (Intel Xeon).", "r²SCAN+rVV10 single point (10 atoms, 48 k-points): 9 s on 4 vCPUs (AMD EPYC).", "r²SCAN single point (10 atoms, 48 k-points): 10 s on 4 vCPUs (AMD EPYC).", "r²SCAN ΔSCF core-level binding energy from a ground state and a spin-polarised core-hole run (60 atoms, 2×2×2 k-mesh): 1.8 min on 16 vCPUs (AMD EPYC).", "Together these used 27 vCPU-hours."]}}